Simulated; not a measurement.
{"material": "amorphous SiO₂/largely crystalline HfO₂ with an oxide layer of 50% Lu and 50% Yb", "family": "dipole layers between amorphous silica and largely crystalline hafnia", "design": {"dopant": "Lu", "codopant": "Yb", "share": 50}, "added_cations_1e14_per_cm2": {"Lu": 3.63, "Yb": 3.63}, "method": "Learned potentials made this structure. NEP89 quenched the two films, and PET-MAD relaxed them, and then, with every mass set to 25 u, melted the middle of the stack at 5000 K, held it at 3200 K for 4.5 ps, cooled it to 1400 K in 9 ps and then to 100 K, and relaxed it. r²SCAN in VASP at 420 eV (PAW, Γ point, dipole correction) then relaxed it for up to 12 steps, towards 0.12 eV/Å. Atoms tagged 0 stayed where the potentials put them, and those tagged 2 moved as one body. A threshold shift is the vacuum step of a blank, which is the same stack with a layer of HfO₂, less this stack's. The learned potential is poor for open 4f shells, so it melted Lu in place of Yb, and only the DFT relaxation tells the two apart. There Yb is trivalent, with its 4f electrons held in the core, so their levels are left out of the gap. Our DFT code has no PAW file of Eu, Gd or Yb with 4f in the core, so VASP calculated these cells. The undoped ones are our DFT code's.", "check_against_measurements": "This method missed its check: for six elements, differences between mean shifts were 0.32 V off, where 0.25 was allowed and predicting no change gives 0.44. That supports a large change's direction, and not its size. The other quantities are unchecked. No measured shift was compared for Lu. No measured shift was compared for Yb.", "limits": "There is no silicon channel, gate metal or fixed charge, and the layer was put at the interface by hand. The potentials have no explicit long-range electrostatics. PET-MAD's energies favour large dipoles more than r²SCAN's do, so it probably exaggerates differences between layers. The slab's free faces can set its gap. The melt's height is fixed by an assumed volume for each oxide, which the added thickness mostly repeats.", "note": "This is one small glass. Its step scatters from glass to glass by 0.6 to 1.2 V, depending on the layer, so only the mean of many is a prediction. A state's shares are of its weight inside VASP's PAW spheres, and another division would give other shares.", "zero_of_the_shifts": "The blank only adds HfO₂ to HfO₂, which should shift nothing, yet its vacuum step lies 0.26 ± 0.05 V from that of the stack with no layer, for an unknown cause. So the zero of these shifts is unsure by about that much, and those from the blank were mostly more negative than the measured ones.", "threshold_shift_of_all_cells_V": {"mean": -0.288, "standard_error": 0.083, "cells": 128, "mean_from_the_stack_with_no_layer": -0.023}, "r2SCAN": {"vacuum_step_hafnia_less_silica_eV": -0.495, "slab_gap_eV": 4.018, "highest_filled_state_shares": {"O": 0.88, "Si": 0.0, "Hf": 0.02, "Lu": 0.09, "Yb": 0.01}, "lowest_empty_state_shares": {"O": 0.21, "Si": 0.04, "Hf": 0.53, "Lu": 0.08, "Yb": 0.15}, "threshold_shift_V": -0.676, "largest_force_left_eV_per_angstrom": 0.458, "dopants": {"Lu": {"effective_coordination_number": 4.34, "oxygen_bond_angstrom": 2.17, "share_of_its_oxygens_on_Si": 0.7, "share_of_its_oxygens_on_Hf": 0.55}, "Yb": {"effective_coordination_number": 5.52, "oxygen_bond_angstrom": 2.226, "share_of_its_oxygens_on_Si": 0.43, "share_of_its_oxygens_on_Hf": 0.65}}, "Si_O_Si_bridges": 38, "oxygens_on_one_Si": 20, "O_O_bonds": 0}, "structure_from_the_learned_potentials": {"cell_angstrom": [10.5, 10.5, 29.0], "elements": "O O O O O Si Si O O O O O O O Si O O Si O O O Si Si Si Si O O Si O O O Si O Si O O O O O O O Si O O O Si O Si O O Si Si O O Si O Si O O Si Si O O O Si O Si O O Si O Si Hf Hf Hf Hf Hf O O O O Hf O O Hf O Hf Hf Hf O O O O Hf O Hf O O O O O O O O O O O O O O O Hf Hf O Hf O Hf O O O Hf O Hf O O O O Hf O Hf O Hf Hf Hf O O O O O O O O O Hf O O Lu Lu O Yb O O O O O Yb O Yb Yb O O Lu O Lu", "tags": "11101111001111100001111010001011000001101101100001000001001011000110000121212121212221212211122211122221221121121221221211112211111121221221221111111111111111111111", "positions_angstrom": [[9.52, 5.977, 17.149], [2.398, 7.51, 10.433], [2.312, 4.377, 10.022], [6.349, 4.383, 5.88], [6.772, 8.79, 9.622], [6.169, 8.494, 11.133], [3.535, 7.096, 11.551], [6.796, 7.099, 11.718], [3.03, 7.819, 6.232], [0.044, 4.913, 8.611], [10.415, 0.15, 10.216], [4.774, 2.904, 10.881], [8.55, 10.068, 13.571], [7.455, 1.48, 11.864], [9.202, 8.624, 13.842], [4.617, 9.996, 6.401], [5.6, 1.878, 5.886], [1.66, 4.864, 8.667], [2.139, 3.711, 7.635], [6.6, 4.461, 11.18], [8.691, 5.886, 10.566], [7.194, 0.339, 12.965], [2.471, 8.852, 9.534], [7.954, 4.515, 6.144], [7.099, 5.914, 10.655], [3.749, 8.804, 8.581], [10.024, 2.492, 7.566], [2.183, 3.877, 6.014], [1.127, 0.462, 12.683], [4.959, 3.397, 7.96], [0.486, 6.085, 11.389], [9.555, 2.457, 16.629], [3.728, 3.622, 5.584], [8.817, 10.15, 6.28], [9.662, 0.844, 5.549], [1.021, 2.878, 5.418], [1.15, 9.013, 8.579], [5.057, 3.956, 13.33], [6.434, 6.289, 9.238], [2.187, 6.271, 8.072], [3.311, 4.481, 15.274], [4.82, 4.099, 14.937], [5.723, 0.973, 8.359], [9.669, 8.201, 9.897], [2.511, 10.206, 10.444], [6.803, 7.678, 8.431], [1.872, 5.429, 5.605], [10.202, 9.527, 9.063], [5.679, 7.827, 7.262], [9.465, 7.736, 12.477], [5.149, 3.364, 6.332], [10.038, 2.383, 5.938], [9.385, 9.998, 7.782], [8.171, 4.303, 7.76], [5.798, 0.552, 6.777], [6.088, 4.919, 15.585], [9.48, 3.697, 8.508], [8.848, 3.365, 5.398], [2.929, 7.232, 12.999], [4.233, 8.568, 7.067], [9.74, 7.036, 11.007], [9.007, 3.116, 9.926], [7.244, 10.468, 6.397], [8.555, 5.945, 5.628], [9.135, 7.288, 6.347], [1.801, 4.462, 17.433], [5.035, 4.251, 11.764], [8.223, 7.359, 7.706], [0.26, 7.228, 6.525], [1.817, 6.752, 6.56], [8.934, 8.699, 5.546], [1.26, 0.585, 11.1], [0.813, 1.384, 23.166], [5.431, 5.184, 19.596], [3.408, 3.135, 22.081], [10.087, 8.455, 19.49], [8.656, 6.635, 22.057], [6.556, 1.406, 17.56], [2.291, 4.883, 21.785], [1.566, 1.609, 18.186], [7.536, 4.886, 21.773], [2.981, 3.021, 18.092], [4.778, 3.139, 23.554], [7.22, 10.129, 23.591], [6.072, 1.383, 23.177], [8.839, 10.168, 19.824], [3.408, 6.636, 22.078], [5.206, 0.565, 15.88], [8.654, 10.134, 22.056], [1.965, 3.132, 23.602], [9.075, 8.662, 17.698], [3.705, 6.526, 19.836], [1.556, 4.386, 13.3], [6.073, 4.884, 23.174], [10.023, 3.134, 23.533], [0.817, 4.882, 23.168], [1.113, 9.553, 16.657], [3.436, 3.007, 19.952], [6.263, 0.746, 14.204], [4.818, 1.391, 21.595], [4.818, 8.385, 21.594], [7.222, 6.635, 23.588], [1.963, 6.635, 23.594], [0.305, 2.381, 15.525], [7.537, 8.384, 21.77], [10.065, 1.388, 21.576], [6.33, 9.544, 16.569], [4.493, 4.659, 17.892], [10.066, 8.388, 21.578], [5.05, 2.693, 15.8], [4.045, 1.171, 17.837], [6.074, 8.382, 23.172], [7.679, 10.141, 17.88], [7.221, 3.136, 23.59], [0.817, 8.386, 23.165], [9.208, 0.992, 17.287], [3.406, 10.138, 22.077], [4.777, 10.138, 23.549], [3.638, 8.466, 17.892], [1.962, 10.135, 23.598], [2.371, 10.184, 18.12], [5.97, 3.101, 19.345], [5.204, 1.238, 19.525], [8.86, 3.158, 20.003], [10.024, 6.636, 23.532], [4.777, 6.636, 23.554], [7.292, 4.933, 18.262], [4.869, 8.382, 19.487], [1.496, 6.521, 15.711], [10.488, 7.774, 16.465], [0.956, 9.959, 19.495], [9.142, 4.904, 18.949], [8.654, 3.135, 22.058], [1.232, 4.387, 15.343], [2.29, 1.387, 21.783], [10.065, 4.883, 21.58], [0.937, 7.43, 18.313], [2.292, 8.388, 21.784], [4.816, 4.889, 21.595], [3.308, 0.243, 15.414], [10.021, 10.14, 23.531], [7.536, 1.384, 21.779], [9.099, 6.668, 19.949], [6.41, 3.403, 17.263], [10.024, 5.201, 14.543], [8.616, 7.669, 15.019], [6.926, 2.308, 10.078], [0.758, 3.897, 11.476], [6.226, 6.972, 19.426], [10.199, 1.464, 19.372], [3.688, 10.191, 19.956], [0.248, 8.743, 14.41], [6.224, 9.988, 19.358], [1.64, 2.093, 10.634], [8.196, 3.255, 16.128], [2.735, 6.419, 17.715], [4.603, 8.244, 11.145], [3.522, 2.543, 9.266], [1.014, 6.67, 13.458], [6.472, 9.66, 12.128], [4.252, 5.612, 11.378], [1.327, 0.255, 14.806], [10.05, 3.335, 17.888], [8.242, 5.568, 15.566]]}, "structure_after_r2SCAN": {"cell_angstrom": [10.5, 10.5, 29.0], "elements": "O O O O O Si Si O O O O O O O Si O O Si O O O Si Si Si Si O O Si O O O Si O Si O O O O O O O Si O O O Si O Si O O Si Si O O Si O Si O O Si Si O O O Si O Si O O Si O Si Hf Hf Hf Hf Hf O O O O Hf O O Hf O Hf Hf Hf O O O O Hf O Hf O O O O O O O O O O O O O O O Hf Hf O Hf O Hf O O O Hf O Hf O O O O Hf O Hf O Hf Hf Hf O O O O O O O O O Hf O O Lu Lu O Yb O O O O O Yb O Yb Yb O O Lu O Lu", "tags": "11101111001111100001111010001011000001101101100001000001001011000110000121212121212221212211122211122221221121121221221211112211111121221221221111111111111111111111", "positions_angstrom": [[9.704, 6.124, 16.786], [2.348, 7.611, 10.478], [2.313, 4.392, 10.024], [6.349, 4.383, 5.88], [6.81, 8.788, 9.625], [6.182, 8.489, 11.127], [3.565, 7.134, 11.486], [6.772, 7.074, 11.703], [3.03, 7.819, 6.232], [0.044, 4.913, 8.611], [10.396, 0.148, 10.206], [4.724, 2.93, 10.772], [8.646, 10.178, 13.356], [7.343, 1.429, 11.635], [9.25, 8.709, 13.633], [4.617, 9.996, 6.401], [5.6, 1.878, 5.886], [1.66, 4.864, 8.667], [2.139, 3.711, 7.635], [6.553, 4.46, 11.209], [8.656, 5.859, 10.493], [7.214, 0.372, 12.835], [2.472, 8.907, 9.522], [7.954, 4.515, 6.144], [7.07, 5.893, 10.636], [3.749, 8.804, 8.581], [10.024, 2.492, 7.566], [2.183, 3.877, 6.014], [1.169, 0.609, 12.565], [4.959, 3.397, 7.96], [0.474, 6.02, 11.29], [9.452, 2.503, 16.112], [3.728, 3.622, 5.584], [8.817, 10.15, 6.28], [9.662, 0.844, 5.549], [1.021, 2.878, 5.418], [1.15, 9.013, 8.579], [4.633, 4.014, 13.202], [6.408, 6.284, 9.218], [2.187, 6.271, 8.072], [3.105, 4.153, 15.474], [4.627, 4.109, 14.825], [5.723, 0.973, 8.359], [9.676, 8.165, 9.809], [2.53, 10.329, 10.33], [6.803, 7.678, 8.431], [1.872, 5.429, 5.605], [10.202, 9.527, 9.063], [5.679, 7.827, 7.262], [9.484, 7.756, 12.323], [5.149, 3.364, 6.332], [10.038, 2.383, 5.938], [9.385, 9.998, 7.782], [8.171, 4.303, 7.76], [5.798, 0.552, 6.777], [5.927, 5.015, 15.286], [9.48, 3.697, 8.508], [8.848, 3.365, 5.398], [3.029, 7.186, 12.963], [4.233, 8.568, 7.067], [9.738, 6.986, 10.9], [8.92, 3.086, 9.874], [7.244, 10.468, 6.397], [8.555, 5.945, 5.628], [9.135, 7.288, 6.347], [1.738, 4.751, 17.549], [4.938, 4.284, 11.652], [8.223, 7.359, 7.706], [0.26, 7.228, 6.525], [1.817, 6.752, 6.56], [8.934, 8.699, 5.546], [1.253, 0.666, 10.99], [0.896, 1.558, 22.746], [5.553, 5.384, 19.218], [3.491, 3.308, 21.661], [10.176, 8.654, 19.131], [8.739, 6.808, 21.637], [6.607, 1.517, 17.309], [2.375, 5.056, 21.365], [1.63, 1.82, 17.684], [7.62, 5.058, 21.353], [3.04, 3.266, 17.64], [4.862, 3.312, 23.134], [7.304, 10.302, 23.171], [6.156, 1.556, 22.757], [8.92, 10.35, 19.455], [3.492, 6.809, 21.658], [5.213, 0.614, 15.707], [8.737, 10.307, 21.636], [2.048, 3.305, 23.182], [9.123, 8.816, 17.376], [3.831, 6.733, 19.478], [1.529, 4.527, 13.372], [6.156, 5.057, 22.754], [10.106, 3.307, 23.112], [0.901, 5.055, 22.747], [1.123, 9.705, 16.394], [3.58, 3.097, 19.515], [6.356, 0.829, 14.096], [4.901, 1.564, 21.175], [4.902, 8.558, 21.174], [7.305, 6.808, 23.168], [2.047, 6.808, 23.174], [0.183, 2.355, 15.032], [7.621, 8.557, 21.35], [10.148, 1.561, 21.156], [6.288, 9.596, 16.458], [4.574, 4.855, 17.582], [10.149, 8.562, 21.158], [5.111, 2.72, 15.578], [4.111, 1.31, 17.509], [6.158, 8.555, 22.752], [7.712, 10.277, 17.649], [7.304, 3.309, 23.17], [0.9, 8.559, 22.745], [9.195, 1.133, 16.969], [3.49, 10.311, 21.657], [4.86, 10.311, 23.129], [3.685, 8.662, 17.545], [2.046, 10.308, 23.178], [2.477, 10.383, 17.761], [6.124, 3.324, 18.993], [5.257, 1.474, 19.164], [9.082, 3.338, 19.512], [10.107, 6.809, 23.112], [4.86, 6.809, 23.134], [7.499, 5.093, 17.72], [4.982, 8.596, 19.086], [1.538, 6.592, 15.504], [10.541, 7.954, 16.186], [1.012, 10.189, 19.104], [9.344, 5.093, 18.549], [8.738, 3.308, 21.638], [0.928, 4.565, 15.478], [2.373, 1.56, 21.362], [10.149, 5.056, 21.16], [1.009, 7.623, 18.021], [2.376, 8.561, 21.364], [4.899, 5.062, 21.174], [3.309, 0.314, 15.256], [10.104, 10.313, 23.111], [7.62, 1.557, 21.359], [9.159, 6.836, 19.541], [6.479, 3.513, 16.936], [9.898, 5.302, 14.375], [8.634, 7.801, 14.829], [6.85, 2.349, 9.923], [0.83, 3.923, 11.579], [6.319, 7.161, 18.946], [10.328, 1.598, 18.94], [3.742, 10.354, 19.565], [0.306, 8.823, 14.174], [6.293, 10.196, 19.138], [1.57, 2.167, 10.491], [8.078, 3.273, 15.652], [2.814, 6.636, 17.474], [4.609, 8.289, 11.059], [3.454, 2.542, 9.227], [1.072, 6.685, 13.342], [6.468, 9.591, 12.193], [4.258, 5.672, 11.175], [1.32, 0.428, 14.645], [10.107, 3.615, 17.123], [8.152, 5.744, 15.418]]}, "run_times": ["melt and quench of 2 cells with the learned potential PET-MAD, 64 runs (164 atoms): 2,031 to 5,452 s each on 4 vCPUs (AMD EPYC, Intel Xeon).", "r²SCAN relaxation in VASP, 128 runs (164 atoms): 2,058 to 8,592 s each on 16 vCPUs (AMD EPYC, Intel Xeon).", "HSE06 single point in VASP, 4 runs (164 atoms): 1,301 to 2,022 s each on 16 vCPUs (AMD EPYC, Intel Xeon)."]}